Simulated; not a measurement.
{"formula": "BaZnAsF", "space_group": "P4/nmm", "property": "point defect", "of": {"defect": "C on As's site"}, "method": {"name": "r²SCAN supercell at one k-point, searched from several starting structures in PBEsol, corrected for its size, and set against HSE06's band edges", "program": "VASP 6.6.1, with our DFT code for the band edges and the permittivity, and pydefect 0.10.1 for the correction", "known_error": "Twenty-four acceptors' levels were 0.26 eV from measured ones on average, and mostly too deep, and localised holes were up to 0.8 eV too deep; formation energies were 0.5 eV off for Schottky and Frenkel pairs, nearly all in halides, and a like calculation of neutral oxygen vacancies was 0.8 eV off."}, "notes": ["Charges from +1 to −1 were calculated, in a supercell of 48 atoms whose images lie 9.5 Å apart. There, at one mean-value k-point, away from Γ, VASP relaxed seven defect structures with PBEsol, and then, with r²SCAN, the best at each charge that the defect held. A relaxation stops, often at its first step in the second functional, once it is predicted to gain under 4 meV more in the first or 8 meV in the second, and that gain is counted. One that runs out of steps may have up to 50 meV left. The size correction (after Kumagai and Oba) uses a static permittivity of 13.5 to 17.8 by axis.", "F₂ is taken as no richer than at 1000 K and 1 bar, and all else is at 0 K.", "Only the nearest neighbours are listed, so longer bonds may be left out."], "caution": "Some of these results are doubtful; see the notes after them.", "structure": {"origin_choice": 2, "cell": {"a": 4.234, "c": 9.566}, "sites": [["Ba", "2c", 0.25, 0.25, 0.3366], ["Zn", "2a", 0.75, 0.25, 0], ["As", "2c", 0.25, 0.25, 0.8455], ["F", "2b", 0.75, 0.25, 0.5]], "relaxed_in": "r²SCAN", "starting_structure": "a calculated one from the Materials Project"}, "values": {"host_band_gap_eV": 1.01, "stable_charges": [0, -1], "further_charges_may_be_stable": true, "transition_levels": [{"charges": "0/-1", "above_valence_band_eV": 0.47, "below_conduction_band_eV": 0.53, "kind": "hole localised at the defect"}], "formation_energy_with_fermi_level_at_valence_band_top_eV": {"0": 2.99, "-1": 3.46}, "formation_energy_with_fermi_level_in_mid_gap_eV": 2.96, "growth_for_these_energies": {"favours_the_defect": "most", "chemical_potentials_from_elements_at_0_K_eV": {"C": 0.0, "As": -1.32}, "in_equilibrium_with": ["elemental C", "solid BaF₂ from the Materials Project", "solid BaZn₁₃ from the Materials Project", "solid Ba₂ZnAs₂ from the Materials Project"]}, "unpaired_electrons": {"0": 1, "-1": 0}}, "ground_state": {"method": "r²SCAN", "program": "our DFT code", "energy_above_hull_meV_per_atom": 0, "magnetic_order": "none"}, "notes_on_the_results": {"notes": ["Aligned by the mean electrostatic potential, HSE06's valence-band top lies 0.23 eV below r²SCAN's, and its conduction-band bottom 0.19 eV above r²SCAN's, whose gap is 0.59 eV with the supercell's settings. Unless it is said below, a deep level stays put while those edges move, so its depth changes by that edge's shift.", "At the level (0/−1) the hole is localised on a single C (one with 4 Ba and 4 Zn neighbours). Its energy is taken from the orbital that it empties, in the distorted cell with that orbital filled, since r²SCAN would spread it out, and moves with the valence-band top from r²SCAN to HSE06. In our tests holes that spread this far over their neighbours came out 0.2 to 0.3 eV too deep in a cell of the usual size. It isn't known whether the defect can turn positive, since no starting structure put a second hole into the first one's distortion.", "At a charge of −1, it has 4 Zn at 2.14 Å and 4 Ba at 3.51 to 3.53 Å, where As had 4 Zn at 2.58 Å and 4 Ba at 3.46 Å. At a charge of 0 the defect has the localised hole. 37% of its orbital is on one C, with 6% on one As nearby. The C's 4 bonds to Zn, of 2.14 Å, shorten by 0.02 Å, and its 4 bonds to Ba, of 3.51 to 3.53 Å, lengthen by 0.19 Å. The C moves 0.23 Å relative to those neighbours.", "The following capture's numbers are only for information, and aren't settled, since the carrier is loosely trapped, and in GaN such a one's emission came out 0.8 eV too low. At a charge of 0 the defect can capture an electron from the conduction-band bottom, which frees 0.53 eV. The atoms then move, by 2.3 amu^½ Å in mass-weighted distance, and give 0.38 eV to phonons, so the emission peaks at 0.15 eV. Of that relaxation, 0.16 eV is the correction for the cell's size, mostly for the ions' polarisation beyond it. The motion and its forces are only those within the cell. By the forces that set off that motion, the phonons' mean energy is 23 meV, and so the Huang–Rhys factor is 17. That makes the band 0.22 eV wide at half its height in the cold, and 0.34 eV at 300 K. The two states' parabolas cross 0.02 eV up, which is the classical barrier to capture without light. Any error in HSE06's gap passes into these energies.", "The remaining notes are on the crystal's structure and ground state.", "At its size, the gap in r²SCAN is typically 20 to 40% too narrow, by our tests, and can be under half the real one."]}, "run_times": {"this_property": ["Our DFT code, r²SCAN single point (8 atoms, 64 k-points): 8 s on 4 vCPUs (AMD EPYC).", "Our DFT code, HSE06 single point (8 atoms, 147 k-points): 38 s on 16 vCPUs (AMD EPYC).", "Our DFT code, r²SCAN single point with band energies (8 atoms, 147 k-points, bands at 4 k-points): 7 s on 4 vCPUs (AMD EPYC).", "Our DFT code, r²SCAN DFPT Γ-point phonons, permittivity and Born charges with their ground state (8 atoms, 256 k-points, further k-points of its own for the field's response): 78 s on 16 vCPUs (AMD EPYC).", "pydefect, finite-size charge corrections, 11 runs: 2 to 3 s each on 4 vCPUs, summing to 26 s.", "Its runs, timed or not, include those on the perfect crystal, and any on an element, but not those behind its hull of competing phases."]}}